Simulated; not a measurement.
{"formula": "ScNi2IrB", "space_group": "P4/mmm", "property": "optical response and colour of a metal", "method": {"name": "r²SCAN", "program": "dft", "known_error": "In our tests on 21 metals, its reflectance near 633 nm missed the measured one by 4 percentage points in the median, but by 19 to 28 in copper, TiN and AuAl₂, and in an earlier test by 38 in VN."}, "notes": ["The spectrum is that of independent particles, without local fields or spin–orbit coupling. The free electrons' damping isn't calculated, but taken as 0.1 eV. The transitions between bands are smeared by 0.1 eV, and their lifetimes, which would smooth peaks and dips, are left out.", "A reflectance is a flat surface's at normal incidence, and the colour is that of its mirror reflection in daylight. They and ε are means over polarisations. The film is free-standing and has that mean ε, and the sunlight is AM1.5G. The sphere is far smaller than the wavelength, and a value for a range is a mean over photon energy.", "These are the figures of the magnetic order that is given, and can change much with that order. The plasma energy and colour can be far off if the moments are false.", "The lowest plasmon is taken as the first energy at which ε₁ rises through zero with an ε₂ under 2, or under 5 if that zero is sharp. The strongest peak of energy loss can lie far higher. Over 8 eV ε₁ often grazes zero, so the plasmon can be many eV wide, and another zero could have counted. Its energy hasn't been tested against measurement."], "caution": "The crystal's structure or ground state is in some doubt; see the notes after the results.", "values": {"unscreened_plasma_energy_of_free_electrons_eV": 3.78, "polarisation_of_plasmon_and_onset": "none, as they are those of the mean ε", "lowest_plasmon_eV": 15.42, "interband_onset_eV": null, "reflectance_percent": {"450 nm": 47, "550 nm": 51, "633 nm": 53, "650 nm": 52}, "permittivity_at_633_nm": {"ε1": 7.3, "ε2": 23}, "interband_ε2": {"0.5 eV": 43, "0.75 eV": 24, "1 eV": 19, "1.25 eV": 23, "1.5 eV": 18, "2 eV": 23, "3 eV": 14, "5 eV": 8.8}, "colour_CIELAB": {"L*": 77, "a*": 0, "b*": 4, "C*": 4}, "sunlight_absorbed_by_an_opaque_piece_percent": 48, "daylight_through_a_10_nm_film_percent": 23, "width_of_hyperbolic_range_eV": 0.0, "absorption_of_a_small_sphere_in_water_um2_per_um3": {"400 to 700 nm": 14, "700 to 1350 nm": 5.5}, "mean_interband_ε2_from_800_to_2500_nm": 24}, "structure": {"cell": {"a": 3.929, "c": 4.06}, "sites": [["Sc", "1a", 0, 0, 0], ["Ni", "2e", 0, 0.5, 0.5], ["Ir", "1c", 0.5, 0.5, 0], ["B", "1d", 0.5, 0.5, 0.5]], "relaxed_in": "r²SCAN", "starting_structure": "a calculated one from the Alexandria database"}, "ground_state": {"method": "r²SCAN", "program": "dft", "energy_above_hull_meV_per_atom": 99, "magnetic_order": "antiferromagnetic"}, "notes_on_the_results": {"notes": ["The mean ε₁ first rises through zero at 0.91 eV, but with an ε₂ of 20 that is too damped to count as a plasmon. The lowest zero that is sharp, or has little loss, is the plasmon at 15.42 eV.", "Up to 8 eV, the mean ε₂ of the transitions between bands has local peaks of 23 at 2.0 eV, 14 at 4.5 eV and 7.6 at 7.6 eV. It is already over 1 at 0.3 eV, the lowest energy that is looked at, so no onset is given. A clear window, in which it stays under 1 just above the plasmon, is looked for only where the plasmon lies under 5 eV.", "Between 0.5 and 5 eV, a small sphere of it in water absorbs with its most prominent peak at 3.96 eV, where its cross-section for each volume is 37 μm² per μm³ and ε is 0.72 + 9.1i for the polarisation that absorbs most. By 5 eV that cross-section has risen further, to 60. The sphere's plasmon needs ε₁ near −3.5 and a small ε₂.", "From 6.10 eV to 7.57 eV, ε₁ is negative for one polarisation and positive for another, and that is the widest of several such stretches. But to count as hyperbolic it has to be larger in size than ε₂ in both, and no such range is 0.05 eV wide. Within that stretch it comes nearest at 6.77 eV, where ε is 1.9 + 6.3i across c and −2.1 + 6.9i along c.", "The remaining notes are on the crystal's structure and ground state.", "Only some starts reach its moments, and DFT often gives such a metal moments that the real one lacks, so this one's may not be real."]}, "run_times": {"this_property": ["r²SCAN single point with independent-particle optics (5 atoms, 1,372 k-points, 76 bands, k·p interpolation between the k-points, spin-polarised): 2.2 min on 4 vCPUs (AMD EPYC)."]}}